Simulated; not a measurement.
{"formula": "Rb2Ag2PuTe4", "space_group": "C2/m", "property": "electric field gradients and quadrupole couplings", "method": {"name": "r²SCAN+rVV10", "program": "dft", "known_error": "In our tests on 74 crystals, none a known magnet or with a U, 83 quadrupole couplings lay typically 10% from the measured ones, but small ones can be far off, and in four salts with nearly degenerate d orbitals Fe's Mössbauer splittings were mostly 1.6 to 3 times too large."}, "notes": ["The gradients are for atoms at rest. Vzz is the tensor's principal value of largest size. A coupling is the size of eQVzz/h, for the isotope's tabulated quadrupole moment Q (Stone, IAEA, INDC(NDS)-0833, 2021). A site's number counts its element's sites in the structure's order.", "Spin–orbit coupling is left out, which can move the gradients at and beside Pu and Te. In our tests it moved some heavy elements' by next to nothing, and Bi's in Bi₂Se₃ by over half.", "The gradients are those of the magnetic state, whose order, uneven filling of the orbitals or slight distortion can give a site a gradient or an asymmetry that the structure's symmetry forbids. Where it makes a site's atoms differ, the largest is given. An NQR line leaves out the hyperfine field of that order, which would split it.", "The remaining notes are on the crystal's structure and ground state.", "A partly filled 5f shell has several states in r²SCAN, and a calculation can end in one that is up to 0.1 eV per atom above the lowest, with another gap and another ranking of the magnetic orders.", "The ground state's band edges weren't searched for again with spin–orbit coupling, so its gap with that may be too wide. The ground state's two gaps alone don't show whether spin–orbit coupling has inverted the bands.", "r²SCAN+rVV10 can choose the wrong magnetic order, or give one to a crystal that really has none."], "caution": "Some of these results are doubtful; see the notes after them.", "values": {"sites": {"Rb": {"Vzz_1e21_V_per_m2": -1.4, "asymmetry": 0.03, "Vzz_axis": "at 59° to its shortest bond (to Te)", "isotope": "87Rb", "quadrupole_coupling_size_MHz": 4.53, "highest_NQR_line_MHz": 2.26}, "Ag": {"Vzz_1e21_V_per_m2": -0.47, "asymmetry": 0.97}, "Pu": {"Vzz_1e21_V_per_m2": null}, "Te1": {"Vzz_1e21_V_per_m2": -15.1, "asymmetry": 0.18}, "Te2": {"Vzz_1e21_V_per_m2": 10.5, "asymmetry": 0.24}}}, "structure": {"cell": {"a": 16.35, "b": 4.493, "c": 8.587, "beta": 109.59}, "sites": [["Rb", "4i", 0.133, 0, 0.5707], ["Ag", "4i", 0.3163, 0, 0.0151], ["Pu", "2a", 0, 0, 0], ["Te", "4i", 0.1956, 0, 0.1942], ["Te", "4i", 0.4868, 0, 0.2389]], "relaxed_in": "r²SCAN+rVV10", "starting_structure": "a calculated one from the Alexandria database"}, "ground_state": {"method": "r²SCAN+rVV10", "program": "dft", "energy_above_hull_meV_per_atom": 0, "magnetic_order": "antiferromagnetic"}, "notes_on_the_results": {"notes": ["In 10²¹ V/m², Vzz comes out as +9.67 (asymmetry 0.49) at Pu. That isn't given as a value, since the f shell may be partly filled, and this calculation can't be relied on for which of its orbitals are filled.", "Where the asymmetry is near 1, Vzz's sign and axis say little.", "The remaining notes are on the crystal's structure and ground state.", "The ground state's moments on plutonium are the spins alone, without the orbital moments that spin–orbit coupling brings. The real moments on plutonium, and their order, may be quite different, or they may vanish.", "In r²SCAN+rVV10, a gap as narrow as this crystal's is often half the real one, or less."]}, "run_times": {"this_property": ["r²SCAN+rVV10 single point with electric field gradients (18 atoms, 80 k-points, spin-polarised): 5.0 min on 16 vCPUs (Intel Xeon)."]}}